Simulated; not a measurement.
{"formula": "SrCa5S6", "space_group": "C2/m", "property": "point defect", "of": {"defect": "interstitial S"}, "method": {"name": "HSE06 supercell at one k-point, with the atoms held where r²SCAN left them after a search in PBEsol, and corrected for its size", "program": "VASP 6.6.1, with our DFT code for the band gap and the permittivities, and pydefect 0.10.1 for the correction"}, "notes": ["VASP then ran HSE06 on six of the defect's structures and on the perfect cell, with the atoms held. Those are the states that were stable in r²SCAN or might become so, and the hybrid hasn't tested any other charge. The valence-band top is the perfect cell's highest level, moved by r²SCAN's step from its k-point to the true top, and the gap of 3.4 eV is HSE06's by our DFT code.", "Each charge's spin was chosen at a k-point that splits degenerate levels, and in PBEsol unless another came close there, so a higher one may be the true one. Only its likeliest places were calculated, so a lower one may have been missed. Only the nearest neighbours are listed, so longer bonds may be left out.", "The remaining notes are on the crystal's structure and ground state.", "The gap in r²SCAN is typically 20 to 30% too narrow, by our tests."], "caution": "Some of these results are doubtful; see the notes after them.", "structure": {"cell": {"a": 7.053, "b": 12.215, "c": 7.05, "beta": 109.49}, "sites": [["Sr", "2a", 0, 0, 0], ["Ca", "2d", 0, 0.5, 0.5], ["Ca", "4g", 0, 0.3331, 0], ["Ca", "4h", 0, 0.1664, 0.5], ["S", "4i", 0.2561, 0, 0.7447], ["S", "8j", 0.2446, 0.3294, 0.746]], "relaxed_in": "r²SCAN", "starting_structure": "a calculated one from the Alexandria database"}, "values": {"host_band_gap_eV": 3.42, "stable_charges": [1, 0], "transition_levels": [{"charges": "+1/0", "above_valence_band_eV": 0.35, "below_conduction_band_eV": 3.08}]}, "ground_state": {"method": "r²SCAN", "program": "our DFT code", "energy_above_hull_meV_per_atom": 10, "magnetic_order": "none"}, "notes_on_the_results": {"notes": ["Charges from +2 to −2 were calculated, in a supercell of 48 atoms whose images lie 10.8 Å apart. There, at one mean-value k-point, away from Γ, VASP relaxed 16 defect structures with PBEsol, and then, with r²SCAN, the best at each charge that the defect held. A relaxation stops, often at its first step in the second functional, once it is predicted to gain under 4 meV more in the first or 8 meV in the second, and that gain is counted. One that runs out of steps may have up to 50 meV left. The size correction (after Kumagai and Oba) uses a static permittivity of 11.0.", "As the Fermi level rises through the gap, the defect's charge goes from +1 to 0. (+1/0) lies 0.35 eV above the valence-band top and 3.08 eV below the conduction-band bottom. No negative state was found to be stable in the gap (though the crossing (0/−2) lies only 0.03 eV inside the conduction band).", "Counting from the valence-band top, the study from r²SCAN's energies, in the same gap, has (+1/0) at 0.47 eV; (0/−2) at 3.40 eV.", "At a charge of 0, it has 1 S at 2.05 Å, and one S atom has moved 1.0 Å away from it. At a charge of +1, with one unpaired electron and 67% of the atoms' spin on two S, it has 1 S at 2.01 Å, and one S atom has moved 1.1 Å away from it.", "Not every starting structure settled in the search for a distortion that traps a hole at a charge of −2, so a lower state at a charge of −1 may have been missed.", "HSE06 often makes so wide a gap too narrow, by a few tenths of an eV or, in the widest, by over 2 eV, so levels may lie further from one edge or both than is given, and one just inside the true gap may be missed."], "on_the_method": {"known_error": "This sort of defect wasn't checked systematically, but donors' levels deeper than 0.1 eV were 0.3 eV from measured ones on average, and anion vacancies' 0.5 eV."}}, "run_times": {"this_property": ["Our DFT code, r²SCAN single point (12 atoms, 36 k-points): 7 s on 4 vCPUs (AMD EPYC).", "Our DFT code, HSE06 single point with band energies (12 atoms, 36 k-points, bands at 1 k-point): 30 s on 16 vCPUs (AMD EPYC).", "Our DFT code, r²SCAN single point with band energies (12 atoms, 4×4×4 k-mesh, bands at 4 k-points): 8 s on 4 vCPUs (AMD EPYC).", "Our DFT code, r²SCAN DFPT Γ-point phonons, permittivity and Born charges with their ground state (12 atoms, 36 k-points, further k-points of its own for the field's response): 26 s on 16 vCPUs (AMD EPYC).", "pydefect, finite-size charge corrections, 31 runs: 2 to 4 s each on 4 vCPUs, summing to 75 s.", "Its runs, timed or not, include those on the perfect crystal, and the semilocal search for the defect's structures."]}}